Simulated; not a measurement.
{"formula": "CsRb2AlAs2", "space_group": "Ibam", "property": "band gap", "method": {"name": "HSE06, without phonons or spin–orbit coupling, but for the values that name the coupling", "program": "dft", "known_error": "In our tests on 150 semiconductors to which it gave 1 to 4 eV, HSE06 missed the measured gap by 0.3 eV on average, and was up to about 1 eV too narrow in ionic ones."}, "values": {"band_gap_eV": 1.01, "gap_type": "direct", "valence_top_at": "Γ", "conduction_bottom_at": "Γ", "least_direct_gap_eV": 1.01, "band_gap_with_spin_orbit_eV": 1.01}, "structure": {"cell": {"a": 8.5, "b": 14.501, "c": 6.839}, "sites": [["Cs", "4a", 0, 0, 0.25], ["Rb", "8j", 0.2029, 0.3213, 0], ["Al", "4b", 0.5, 0, 0.25], ["As", "8j", 0.1635, 0.5886, 0]], "relaxed_in": "r²SCAN+rVV10", "starting_structure": "a calculated one from the Alexandria database"}, "ground_state": {"method": "r²SCAN+rVV10", "program": "dft", "energy_above_hull_meV_per_atom": 36, "band_gap_eV": 0.65, "magnetic_order": "none"}, "notes_on_the_results": {"notes": ["Spin–orbit coupling doesn't change the gap in r²SCAN on this structure, and so is taken not to change HSE06's."]}, "run_times": {"this_property": ["HSE06 single point with band energies (12 atoms, 32 k-points, bands at 4 k-points): 38 s on 16 vCPUs (Intel Xeon).", "r²SCAN single point, 2 runs (12 atoms): 12 s (24 k-points) and 18 s (120 k-points) on 4 vCPUs (Intel Xeon).", "r²SCAN single point with band energies (12 atoms, 72 k-points, bands at 54 k-points): 17 s on 16 vCPUs (Intel Xeon).", "r²SCAN single point with band energies (12 atoms, 72 k-points, bands at 9 k-points): 25 s on 4 vCPUs (Intel Xeon).", "r²SCAN+SOC single point with band energies (12 atoms, 32 k-points, with a search for the band edges over many further k-points): 36 s on 16 vCPUs (Intel Xeon).", "Together these used 28 vCPU-minutes.", "Of these, the runs added for a study of the band edges with spin–orbit coupling (methods run: r²SCAN, r²SCAN+SOC) used 18 vCPU-minutes.", "A calculation may also rest on runs that weren't added for it."]}}